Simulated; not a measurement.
{"film": "amorphous MgAl₂O₄", "guest": "Pb", "method": "Plane-wave PAW DFT in our DFT code, at Γ, in fixed periodic cells with one added atom of the guest. Many starts were proposed by a learned potential, and r²SCAN found every structure here, with a cutoff of 330 eV, coarse grids and a held total spin. Energies are single points at those structures, with a free spin and the program's search for lower electronic states, in r²SCAN, r²SCAN+rVV10 and PBEsol at 570 eV, and in HSE06 and DD-PBE0 at 510 eV. (The cutoffs are smooth, and the program's warnings quote their upper ends, 10% higher.) Another method may prefer another site, spin or path than r²SCAN's. DD-PBE0 is PBE0 with 1/ε∞ of exact exchange, here 0.36. A full shell with a wide gap was tested for a magnetic state only in r²SCAN. There is no spin–orbit coupling, and no thermal or zero-point term. A cell's highest filled and lowest empty Kohn–Sham levels are given where they lie at the guest, shifted for its images, which can put them outside the gap.", "cells": "The film is modelled by 6 periodic cells, with no surface, which were chosen from 8 for a low energy and a wide gap. First the learned potential PET-MAD-S 1.6 quenched them from the melt at a median rate of about 60 K/ps, with springs to keep hot anions from pairing. r²SCAN, in an earlier build of our DFT code, then aged each by keeping whichever of over 100 local disturbances lowered it, and r²SCAN+rVV10 relaxed it to zero stress. This record uses 2 of them.", "check_against_measurements": "We found no measured energy of solution or charge level to check these against. Ten ions' bonds in silica, two silicate glasses and As₂Se₃ were a mean of 3.7% from those in X-ray absorption, and mostly too long, which missed our mark of 3%. The measured ions have compensating charges nearby, which these lack, and six are in a glass of another composition.", "known_errors": "Cells scatter by a median 0.14 eV, and in 10 trials another seed's first search moved the stablest energy by a mean of 0.15 eV (each about 6% of a typical one), and at worst by 0.65 eV. In cells four times as large, 9 energies at charge +1 moved by a mean of 0.02 eV (about 1%), 16 at +2 by 0.10 eV (2%), and 10 at higher charges by 0.25 eV (5%), and at worst by 0.53 eV. About a tenth of charged sites have a potential that is centred away from the guest, and can be further off. VASP's r²SCAN, at the same structures, differed from 21 energies of solution by a mean of 0.04 eV (1.5%). A search twice as hard found a site over 0.1 eV lower for 16 of 81 charges, and ended that much higher for 3. Real films have rarer and deeper sites, and other defects, than a few small cells do, and their density may differ.", "film_alone": {"atoms_in_a_cell": {"Al": 30, "Mg": 15, "O": 60}, "density_g_per_cm3": 3.11, "r²SCAN_permittivity_at_Γ_as_a_median_of_three_cells": {"static": 8.49, "optical": 2.79}, "gap_at_Γ_eV": {"r²SCAN": 4.29, "r²SCAN+rVV10": 4.22, "PBEsol": 3.54, "HSE06": 5.33, "DD-PBE0": 7.17}}, "definitions": "An energy of solution is that of moving one atom from its own crystal (fcc Pb, relaxed in each semilocal method on a dense mesh), or from the vacuum, to the lowest site found in a cell. Any electrons go to or from the middle of that method's gap. A real contact sets another Fermi level, and each eV higher adds the charge × 1 eV, so a negative energy needn't mean that the metal dissolves. A charge is the whole cell's, and needn't be the guest's oxidation state. Its images are corrected by Kumagai and Oba's scheme. Charges from 0 to +4 were tried. A learned potential relaxed over 100 starts in a cell, in its voids and its bonds, and at each charge r²SCAN relaxed the lowest few and some others. In cell 1 r²SCAN also started from low sites found there for Ti, Ca and Sr. In cell 2 r²SCAN also started from low sites found there for Ba, Au and Sb. The guest replaces no atom, so a slow reaction with the film could end lower. A charge has values only if r²SCAN leaves no loose electron, hole or spin in the film in at least half of the cells, though the film's own bonds may take up or give a pair of electrons. A level under 0 or over the gap lies in a band. Two of the film's atoms count as bonded up to 0.33 Å over their covalent radii's sum, unless both are Si, Ge, B or P and they share two or more N, O or C neighbours. A bond is listed as broken or made only if their distance also changes by over 0.5 Å, and a metal's contacts with metals, Si or Ge aren't listed.", "references'_moments_μB": {"the_free_atom": 2.0}, "methods_agree_on": {"the_sign_from_its_crystal": true, "the_sign_from_the_free_atom": true}, "doubts": ["Some of these results are doubtful; see the notes after them."], "notes_on_the_results": {"doubts": ["At charge +1 in cell 1, in r²SCAN, r²SCAN+rVV10, PBEsol, HSE06 and DD-PBE0, an electron lies in the film, away from the guest.", "At charge +1 in cell 1, the program questions the state or energy in HSE06 and DD-PBE0 (gap_may_close).", "At charge +1, the cells' sites rank quite differently in PBEsol than in r²SCAN, so the mean there is probably too high, and its levels unsure.", "At charge +3 in cell 2, in r²SCAN, r²SCAN+rVV10, PBEsol and HSE06, a hole lies in the film, or in a new bond between its anions.", "At charge +3 in cell 2, in DD-PBE0, much of the spin lies in the film, away from the guest."]}, "run_times": ["the guest's starting places, by geometry alone, 2 runs: 5 to 6 s each on 4 vCPUs (AMD EPYC 9755).", "relaxations with a learned potential, and not DFT, 20 runs (106 atoms): 3 to 18 s each on one shared H100.", "relaxations at each charge, in r²SCAN at the searches' cutoff, in our DFT code, 2 runs (106 atoms): 96 to 100 s each on one H100.", "relaxations at each charge, in r²SCAN at the searches' cutoff, in our DFT code, 11 runs (106 atoms): 83 to 496 s each on 4 vCPUs (AMD EPYC 9755).", "relaxations of the film with the guest taken out, in r²SCAN at the searches' cutoff, in our DFT code, 8 runs (105 atoms): 82 to 516 s each on 4 vCPUs (AMD EPYC 9755).", "single points in r²SCAN, with the search for lower states, in our DFT code, 8 runs (105 atoms): 37 to 259 s each on 8 vCPUs (AMD EPYC 9755).", "single points in r²SCAN, then r²SCAN+rVV10, then PBEsol, with the search for lower states, in our DFT code, 12 runs (105 to 106 atoms): 49 to 494 s each on 8 vCPUs (AMD EPYC, AMD EPYC 9755).", "single points in HSE06, then DD-PBE0, with the search for lower states, in our DFT code, 2 runs (105 atoms): 14 to 19 s each on one H200.", "single points in HSE06, then DD-PBE0, with the search for lower states, in our DFT code, 10 runs (106 atoms): 14 to 29 s each on one H100.", "the free atom in r²SCAN, in our DFT code (1 atoms): 520 s on 8 vCPUs (AMD EPYC).", "the free atom in r²SCAN+rVV10, in our DFT code (1 atoms): 533 s on 8 vCPUs (AMD EPYC).", "the free atom in PBEsol, in our DFT code (1 atoms): 472 s on 8 vCPUs (AMD EPYC).", "the free atom in HSE06, in our DFT code (1 atoms): 110 s on 8 vCPUs (AMD EPYC).", "the free atom in DD-PBE0, in our DFT code (1 atoms): 219 s on 8 vCPUs (Intel Xeon).", "the guest's own crystal, relaxed in r²SCAN, in our DFT code (1 atoms): 16 s on 8 vCPUs (AMD EPYC).", "the guest's own crystal, relaxed in r²SCAN+rVV10, in our DFT code (1 atoms): 16 s on 8 vCPUs (AMD EPYC).", "the guest's own crystal, relaxed in PBEsol, in our DFT code (1 atoms): 12 s on 8 vCPUs (AMD EPYC)."]}